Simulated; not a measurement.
{"formula": "Nb3WSe8", "space_group": "Cm", "property": "electric field gradients and quadrupole couplings", "method": {"name": "r²SCAN+rVV10", "program": "dft", "known_error": "In our tests on 74 crystals, none a known magnet or with a U, 83 quadrupole couplings lay typically 10% from the measured ones, but small ones can be far off, and in four salts with nearly degenerate d orbitals Fe's Mössbauer splittings were mostly 1.6 to 3 times too large."}, "notes": ["The gradients are for atoms at rest. Vzz is the tensor's principal value of largest size. A coupling is the size of eQVzz/h, for the isotope's tabulated quadrupole moment Q (Stone, IAEA, INDC(NDS)-0833, 2021). A site's number counts its element's sites in the structure's order.", "Spin–orbit coupling is left out, which can move the gradients at and beside W. In our tests it moved some heavy elements' by next to nothing, and Bi's in Bi₂Se₃ by over half.", "We haven't compared a gradient at W with measurement, so the known error doesn't cover it.", "The gradients are those of the magnetic state, whose order, uneven filling of the orbitals or slight distortion can give a site a gradient or an asymmetry that the structure's symmetry forbids. Where it makes a site's atoms differ, the largest is given. An NQR line leaves out the hyperfine field of that order, which would split it.", "The remaining notes are on the crystal's structure and ground state.", "r²SCAN+rVV10 can give a metal moments that are too large, or that the real one lacks, and can choose the wrong order."], "caution": "The crystal's structure or ground state is in some doubt; see the notes after the results.", "values": {"sites": {"Nb1": {"Vzz_1e21_V_per_m2": -6.78, "asymmetry": 0.28, "Vzz_axis": "at 49° to its shortest bond (to Se)", "isotope": "93Nb", "quadrupole_coupling_size_MHz": 52.4, "highest_NQR_line_MHz": 8.68}, "Nb2": {"Vzz_1e21_V_per_m2": -7.27, "asymmetry": 0.29, "Vzz_axis": "at 50° to its shortest bond (to Se)", "isotope": "93Nb", "quadrupole_coupling_size_MHz": 56.2, "highest_NQR_line_MHz": 9.31}, "Nb3": {"Vzz_1e21_V_per_m2": -7.65, "asymmetry": 0.22, "Vzz_axis": "at 50° to its shortest bond (to Se)", "isotope": "93Nb", "quadrupole_coupling_size_MHz": 59.2, "highest_NQR_line_MHz": 9.83}, "W": {"Vzz_1e21_V_per_m2": -17.7, "asymmetry": 0.31}, "Se1": {"Vzz_1e21_V_per_m2": -10.9, "asymmetry": 0.57}, "Se2": {"Vzz_1e21_V_per_m2": -6.79, "asymmetry": 0.14}, "Se3": {"Vzz_1e21_V_per_m2": 7.7, "asymmetry": 0.66}, "Se4": {"Vzz_1e21_V_per_m2": -5.89, "asymmetry": 0.02}, "Se5": {"Vzz_1e21_V_per_m2": -5.68, "asymmetry": 0.06}, "Se6": {"Vzz_1e21_V_per_m2": 7.27, "asymmetry": 0.62}, "Se7": {"Vzz_1e21_V_per_m2": -7.09, "asymmetry": 0.14}, "Se8": {"Vzz_1e21_V_per_m2": -11.0, "asymmetry": 0.58}}}, "structure": {"cell": {"a": 13.05, "b": 3.424, "c": 11.875, "beta": 98.8}, "sites": [["Nb", "2a", 0, 0, 0], ["Nb", "2a", 0.0009, 0, 0.4863], ["Nb", "2a", 0.5, 0, 0.7412], ["W", "2a", 0.5008, 0, 0.2374], ["Se", "2a", 0.1284, 0, 0.3406], ["Se", "2a", 0.129, 0, 0.8498], ["Se", "2a", 0.3694, 0, 0.0566], ["Se", "2a", 0.3716, 0, 0.5511], ["Se", "2a", 0.6301, 0, 0.5953], ["Se", "2a", 0.6313, 0, 0.0999], ["Se", "2a", 0.8713, 0, 0.8064], ["Se", "2a", 0.8738, 0, 0.298]], "relaxed_in": "r²SCAN+rVV10", "starting_structure": "a calculated one from the Materials Project"}, "ground_state": {"method": "r²SCAN+rVV10", "program": "dft", "energy_above_hull_meV_per_atom": 9, "magnetic_order": "ferromagnetic", "kind_of_order_is_decided_in_this_method": false}, "notes_on_the_results": {"notes": ["By Löwdin's projections, Nb1's d orbitals hold 4.13 electrons, and dxy + dx²−y² − (dxz + dyz)/2 − dz² is −0.01, with z along the axis of Vzz; Nb2's d orbitals hold 4.12 electrons, and dxy + dx²−y² − (dxz + dyz)/2 − dz² is −0.02, with z along the axis of Vzz; Nb3's d orbitals hold 4.06 electrons, and dxy + dx²−y² − (dxz + dyz)/2 − dz² is −0.03, with z along the axis of Vzz. These counts move charge from anions to cations, so they compare only between sites with like neighbours, and to about 0.03 electron. A positive imbalance makes Vzz more positive, but uneven p orbitals, which aren't counted, often outweigh it.", "At W, Se1, Se2, Se3, Se4, Se5, Se6, Se7 and Se8, a coarser mesh of k-points may change the gradient by up to a quarter, or by 0.04 × 10²¹ V/m² where it is small.", "The remaining notes are on the crystal's structure and ground state.", "The magnetic order is undecided, since the lowest states are too close to rank with confidence."]}, "run_times": {"this_property": ["r²SCAN+rVV10 single point with electric field gradients, 2 runs (12 atoms, spin-polarised): 2.5 min (405 k-points) and 3.6 min (768 k-points) on 16 vCPUs (AMD EPYC).", "r²SCAN+rVV10 single point (12 atoms, 432 k-points, spin-polarised): 3.0 min on 16 vCPUs (AMD EPYC).", "Together these used 2.4 vCPU-hours."]}}